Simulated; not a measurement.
{"formula": "SmCuO2", "space_group": "R-3m", "property": "Seebeck coefficient against doping and temperature", "of": {"carriers": "holes"}, "method": {"name": "Boltzmann equation at a constant relaxation time, on HSE06's bands without spin–orbit coupling", "program": "Our DFT code and BoltzTraP2 26.3.1", "known_error": "In our only tests with gaps over 1 eV in r²SCAN, on three oxides and TiCoSb, whose gaps reach 2.2 eV, it fell short of all 14 measured coefficients, typically by a third. Those tests were with spin–orbit coupling. Our tests had bands that were fitted to HSE06's levels at fewer k-points."}, "notes": ["Each mass is that of one parabolic band with as many holes and the same conductivity or Seebeck coefficient.", "The values without an axis are for grains of all orientations side by side.", "While one sign of carrier conducts, the coefficient depends on how the relaxation time changes with energy, and not on its length. The second set of values has scattering in proportion to the density of states, which in doped crystals missed measurements by more, nearly always falling short, and sometimes had the wrong sign.", "Doping only moves the Fermi level in the static crystal's bands, which is crude at 10²¹ per cm³. Phonon drag and polarons are left out, and whether the crystal can be so doped or so heated isn't calculated.", "The remaining notes are on the crystal's structure and ground state.", "Sm is calculated as trivalent, with its 4f electrons held in the core, so their moment and levels are left out. Its PAW file is pslibrary's, regenerated with an added f projector that was set by agreement with VASP.", "r²SCAN binds monovalent Cu in oxides too weakly against divalent Cu and the metal, by about 0.1 eV for each Cu atom in our test against measurement. So it makes Cu₂O unstable against CuO and Cu, though the real one is stable. Sm's empty 4f level may really lie below the conduction band, and narrow the gap.", "r²SCAN puts Cu's and Ag's filled d levels too high, so such a compound's gap is typically 0.8 to 1.5 eV too narrow, and can close."], "caution": "Some of these results are doubtful; see the notes after them.", "structure": {"cell": {"a": 3.664, "c": 17.006}, "sites": [["Sm", "3a", 0, 0, 0], ["Cu", "3b", 0, 0, 0.5], ["O", "6c", 0, 0, 0.3941]], "relaxed_in": "r²SCAN", "starting_structure": "a measured one from the Crystallography Open Database"}, "values": {"net_doping_per_cm3": [1e+18, 1e+19, 1e+20, 1e+21], "seebeck_coefficient_microvolt_per_K": {"300 K": [760, 561, 363, 170], "600 K": [825, 626, 428, 230], "900 K": [854, 656, 458, 258]}, "seebeck_coefficient_with_scattering_by_density_of_states_microvolt_per_K": {"300 K": [745, 546, 348, 155], "600 K": [822, 623, 425, 231], "900 K": [862, 663, 465, 268]}, "seebeck_coefficient_by_axis_microvolt_per_K": {"a": {"300 K": [759, 561, 363, 170], "600 K": [825, 626, 428, 230], "900 K": [853, 655, 456, 257]}, "c": {"300 K": [770, 572, 375, 184], "600 K": [825, 627, 428, 228], "900 K": [880, 681, 483, 287]}}, "conductivity_over_relaxation_time_1e18_per_ohm_m_s": {"300 K": [0.011, 0.11, 1.1, 11], "600 K": [0.011, 0.11, 1.1, 11], "900 K": [0.011, 0.11, 1.1, 10]}, "conductivity_over_relaxation_time_by_axis_1e18_per_ohm_m_s": {"a": {"300 K": [0.016, 0.16, 1.6, 16], "600 K": [0.016, 0.16, 1.6, 16], "900 K": [0.015, 0.15, 1.5, 15]}, "c": {"300 K": [0.0012, 0.012, 0.12, 1.2], "600 K": [0.0013, 0.013, 0.13, 1.3], "900 K": [0.0013, 0.013, 0.13, 1.3]}}, "fermi_level_below_the_valence_band_top_eV": {"300 K": [-0.17, -0.11, -0.05, 0.02], "600 K": [-0.38, -0.27, -0.14, -0.01], "900 K": [-0.61, -0.43, -0.25, -0.06]}, "conductivity_mass_in_electron_masses": {"300 K": [2.6, 2.6, 2.6, 2.6], "600 K": [2.6, 2.6, 2.6, 2.6], "900 K": [2.7, 2.7, 2.7, 2.7]}, "seebeck_mass_in_electron_masses": {"300 K": [7.9, 7.9, 7.8, 7.4], "600 K": [6.5, 6.5, 6.5, 6.2], "900 K": [5.5, 5.5, 5.4, 5.2]}, "highest_power_factor_over_relaxation_time_1e10_W_per_m_K2_s": {"300 K": 31, "600 K": 57, "900 K": 70}, "doping_at_that_power_factor_per_cm3": {"300 K": 1e+21, "600 K": 1e+21, "900 K": 1e+21}, "seebeck_coefficient_at_that_power_factor_microvolt_per_K": {"300 K": 170, "600 K": 230, "900 K": 258}, "gap_of_these_bands_eV": 3.8}, "ground_state": {"method": "r²SCAN", "program": "our DFT code", "energy_above_hull_meV_per_atom": 35, "magnetic_order_without_4f_moments": "none"}, "notes_on_the_results": {"notes": ["HSE06's levels were calculated at every k-point. A rough fit to them, from r²SCAN's bands, served only to choose the first of those k-points.", "The bands have a gap of 3.80 eV, against a gap of 2.77 eV in r²SCAN. The 4f electrons of Sm are held in the core. That leaves out their moments, which would scatter the carriers, and their levels, which may lie in the gap and trap them.", "Within 0.3 eV of their top, the valence bands have maxima at a point near k = (0.34, 0.31, 0.53) (2 valleys). Here k is in the reciprocal axes of the conventional cell. Valleys with a barrier of under 15 meV between them count as one. Where two bands cross, the interpolation can make the crossing look like a valley.", "These bands leave out spin–orbit coupling, which our DFT code can't give with the PAW files that we made to hold 4f in the core. It would change the coefficient wherever it splits or moves a band's edge. In VASP's r²SCAN, the bands have a gap of 2.72 eV with it, and a gap of 2.79 eV without.", "The sums count the calculated bands' states within 1.2 eV of the band edges, with BoltzTraP2's limit on the Fermi function's argument (fd._FD_XMAX) set to 60. For the second set, our script finds the mean squared velocity at each energy in bins of 0.005 meV, on up to eight randomly shifted k-meshes.", "BoltzTraP2 interpolated the bands from 228 k-points that symmetry leaves distinct, and misses further points near the edges by about 1 meV. As a check, the sums were repeated with those further points in the interpolation, with other random shifts. That changes the given tables of Seebeck coefficients and conductivities by 1% or less, with a coefficient's size taken as at least 86 μV/K and at most 500.", "The highest power factor is sought among the dopings of 10¹⁷ to 10²¹ per cm³ that give the coefficient the carriers' own sign, and leave the Fermi level within 0.5 eV of the gap. At 300, 600 and 900 K it is still rising at one of those limits."]}, "run_times": {"this_property": ["Our DFT code, r²SCAN single point with band energies, 6 runs (4 atoms, 196 k-points): from 5 s (bands at 16 k-points) to 13 s (bands at 242 k-points) on 4 vCPUs, summing to 50 s.", "Gaussian-process model of a hybrid's correction to the bands, 5 runs: 1 to 3 s each on 4 vCPUs (Intel Xeon), summing to 9 s.", "Our DFT code, HSE06 single point with band energies, 6 runs (4 atoms, 108 k-points, light settings): from 22 s (bands at 6 k-points) to 31 min (bands at 551 k-points) on 16 vCPUs, summing to 37 min.", "BoltzTraP2, band interpolation and Boltzmann transport, 2 runs (4 atoms, 4 bands): 25 s (228 irreducible k-points) and 30 s (268 irreducible k-points) on 4 vCPUs (AMD EPYC).", "BoltzTraP2, band interpolation and search for valleys (4 atoms, 4 bands, 228 irreducible k-points): 14 s on 4 vCPUs (AMD EPYC).", "Together these used 10 vCPU-hours."]}}